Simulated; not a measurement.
{"formula": "Sc2Mo3O12", "space_group": "Pbcn", "property": "refractive index and optical absorption", "method": {"name": "r²SCAN by independent particles, moved to HSE06's gap, without excitons, local fields, phonons or spin–orbit coupling", "program": "dft", "known_error": "In our tests on 54 crystals with direct gaps over 1.2 eV, it missed the refractive index measured below the gap by 3% on average, while Abbe numbers were about a quarter too high, and absorption near the edge was often only half the measured."}, "notes": ["The onsets share the error of HSE06's gap. In our tests on 35 oxides of early transition metals to which it gave over 4 eV, HSE06's gap was always wider than the measured one, mostly an edge of absorption, by 1.0 eV on average.", "Coordinates of k are in the reciprocal axes of the conventional cell.", "The remaining notes are on the crystal's structure and ground state.", "In a wide-gap oxide of Ti, V, Nb, Ta, Mo or W, the gap in r²SCAN is typically 0 to 15% below the measured edge of absorption, by our tests."], "structure": {"cell": {"a": 13.296, "b": 9.591, "c": 9.686}, "sites": [["Sc", "8d", 0.119, 0.2492, 0.0349], ["Mo", "4c", 0, 0.9753, 0.25], ["Mo", "8d", 0.1447, 0.3968, 0.3804], ["O", "8d", 0.0275, 0.3231, 0.4225], ["O", "8d", 0.0592, 0.13, 0.8749], ["O", "8d", 0.0909, 0.0824, 0.1706], ["O", "8d", 0.1402, 0.4216, 0.9074], ["O", "8d", 0.1709, 0.3638, 0.2049], ["O", "8d", 0.2386, 0.3226, 0.4859]], "relaxed_in": "r²SCAN", "starting_structure": "a calculated one from the Materials Project"}, "values": {"refractive_index_at_long_wavelengths": 1.86, "electronic_permittivity": 3.45, "refractive_index_at_589_nm": 1.9, "refractive_index_at_589_nm_by_polarisation": {"along a": 1.9, "along b": 1.91, "along c": 1.9}, "birefringence_at_long_wavelengths": 0.01, "birefringence_at_589_nm": 0.011, "abbe_number": 26, "onset_of_direct_absorption_at_1_per_μm_eV": 5.27, "onset_above_band_gap_eV": 0.12, "onset_of_direct_absorption_at_10_per_μm_eV": 5.48, "direct_absorption_at_589_nm_per_μm": 0, "efficiency_of_an_ideal_solar_cell_0.5_μm_thick_by_direct_absorption_percent": 0.0}, "ground_state": {"method": "r²SCAN", "program": "dft", "energy_above_hull_meV_per_atom": 0, "magnetic_order": "none"}, "notes_on_the_results": {"notes": ["Every transition is moved up by 1.10 eV, which makes the least direct gap 5.24 eV, as in HSE06. The band gap in HSE06 is 5.15 eV, and without phonons nothing is absorbed between the two.", "The transition across r²SCAN's least direct gap, at a point near k = (0, 0.39, 0), is weak: its Kane energy 2|p|²/m is 0.16 eV, as a mean over polarisations (0.10 along a, 0.13 along b and 0.26 along c). Several states lie at each end, and the Kane energy is summed over those at one end. The first transition at that point whose mean Kane energy is 1 eV or more lies 0.31 eV higher.", "The polarisations' onsets lie close together: their spread, from where one reaches 1 per μm to where all do, is 0.04 eV.", "Up to 12 eV, the mean ε₂, smoothed, has peaks of 7.1 at 6.2 eV, 4.2 at 7.4 eV, 3.5 at 9.1 eV and 3.7 at 10.9 eV."]}, "run_times": {"this_property": ["HSE06 single point with band energies (68 atoms, 4 k-points, bands at 4 k-points): 69 s on 32 vCPUs (AMD EPYC).", "r²SCAN single point with independent-particle optics, 2 runs (68 atoms, 3×3×3 k-mesh): 62 s (1 k-point for the optics, 230 empty bands) and 25 min (342 empty bands) on 16 vCPUs (AMD EPYC).", "Together these used 7.6 vCPU-hours."]}}